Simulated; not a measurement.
{"material": "amorphous W₇₁Mg₂₉", "nominal_atomic_percent": {"Mg": 29.0, "W": 71.0}, "how_its_cells_were_made": "The learned potential PET-MAD-S 1.6 cooled 6 melts of about 100 atoms (starting temperature 3000 to 3300 K) at 33 to 98 K/ps, with its pressure corrected to DFT's, to 45% of their starting temperature, and then to 300 K in a few ps. VASP, in r²SCAN at one k-point, without spin, then relaxed each glass's atoms and volume at 0 K. So fast a quench leaves more disorder than a real glass has, and the composition may really crystallise or unmix.", "caution": "Some of these results are doubtful; see the notes after them.", "cells": 6, "density": {"method": "The volume that VASP's r²SCAN gave after the learned potential's quench.", "known_error": "Against 31 measured amorphous metals it was 3% high on average, and its root-mean-square error in a change was 9%.", "g_per_cm3": 12.9}, "resistivity": {"method": "Calculated by the Kubo–Greenwood formula, in r²SCAN without spin, by our plane-wave PAW DFT code, at 500 eV on a shifted 3×3×3 mesh. The formula's delta function is broadened to a half-width of 0.1 eV at 1/e of its height. The cells' conductivities are averaged over the axes and then over the cells. The structure is VASP's relaxed one, with no thermal motion, so the temperature enters only by the Fermi function. Spin–orbit coupling, localisation beyond the cell, and a real sample's impurities, voids and surfaces are left out.", "known_error": "It narrowly missed our bar on 93 measured amorphous metals with under 40% of Mn, Fe and Co. It was about 10% low on average, and the root-mean-square error of the logarithm was 26% (32% among films), against 53% for one constant. By a split made afterwards, the 71 that are based on transition metals give 21% against 28%, with 83% of clearly different pairs in the right order, where our bar is 85%. All ten that measure over 300 µΩ cm came out at 0.4 to 0.7 of that. Only one of the 93 held nitrogen, and none was a boride or phosphide of an early transition metal.", "numerical_tests": "In tests on other cells, a 4×4×4 mesh moved seven resistivities by −2 to +7%. In PBEsol, 200 atoms moved three glasses' by about 1%, and raised a better conductor's by 19%. Our own sum on VASP's matrix elements agreed within 3% in three cells, in r²SCAN and PBEsol.", "cautions": ["Some of these results are doubtful; see the notes after them."], "at_300_k_microohm_cm": 167.0, "its_standard_error_over_the_cells": 4.0, "by_cell_microohm_cm": {"1": 164.0, "2": 181.0, "3": 152.0, "4": 175.0, "5": 164.0, "6": 172.0}, "at_other_broadenings_microohm_cm": {"0.05 eV": 174.0, "0.2 eV": 164.0, "0.4 eV": 157.0}, "notes_on_the_results": {"cautions": ["In cells 1, 3, 5 and 6, Bragg reflections are stronger than in most of our glasses, and such partial order can lower the resistivity.", "In cells 2, 4, 5 and 6, the program found no broadening at which the conductivity is level at 300 K.", "Among the checked alloys that were calculated at 100 to 200 µΩ cm, one constant did as well as this method (22%), so a small difference from another such alloy may not be real."]}}, "thermal_conductivity": {"method": "The electrons' part is from the same Kubo–Greenwood sums, in r²SCAN without spin, by our plane-wave PAW DFT code. The vibrations' part is by the harmonic theory of Allen and Feldman, in r²SCAN without spin, by our plane-wave PAW DFT code. That relaxed the atoms of cells 1 and 2 again, and found the force constants by perturbation theory, at 500 eV and Γ with the levels smeared by 0.2 eV. They were interpolated to 4×4×4 wavevectors, and the theory's delta function was given a standard deviation of 0.5 meV. The structure is frozen at every temperature. Anharmonicity and the long free paths of sound waves are left out.", "known_error": "It failed our check on 17 totals from laboratories, with a root-mean-square error of the logarithm of 44%, against 42% for a guess from one resistivity for all. Without one paper's three Fe–Sn films, whose values are indirect, those are 27 and 39%. By a split made afterwards, the seven non-magnetic ones, all bulk glasses of Zr or Pd, give 9 and 15%, but are too few to judge by. The electrons' part has the resistivity's error. In five non-magnetic glasses the vibrations' part was 0.4 to 0.8 of what the measured total leaves after the Wiedemann–Franz law. Only room temperature was compared.", "total_at_300_k_w_per_m_k": 4.85, "electrons_part_at_300_k_w_per_m_k": 4.4, "their_lorenz_number_v2_per_k2": 2.46e-08, "vibrations_part_at_300_k_w_per_m_k": 0.44, "total_by_temperature_w_per_m_k": {"100 K": 1.82, "150 K": 2.59, "200 K": 3.35, "250 K": 4.1, "300 K": 4.85, "400 K": 6.35, "500 K": 7.87, "600 K": 9.41}}, "thermopower": {"method": "The same Kubo–Greenwood sums, in r²SCAN without spin, by our plane-wave PAW DFT code.", "known_error": "It isn't converged in the mesh or the broadening, and halving or doubling that flipped its sign in about a third of 270 alloys. In three papers' nine glasses, eight of them based on Ca or Ga, its sign was right, and its root-mean-square error was 4 µV/K, against 6 for guessing zero. It didn't follow their changes with composition.", "at_300_k_microvolt_per_k": 1.9, "its_standard_error_over_the_cells": 2.0, "at_other_broadenings_microvolt_per_k": {"0.05 eV": 0.7, "0.2 eV": 1.5}}, "density_of_states": {"method": "Our sums over the same levels, in r²SCAN without spin, by our plane-wave PAW DFT code, each broadened by exp(−x²/s²) with s = 0.15 eV, and counting both spins.", "known_error": "It wasn't checked against measurements. A measured Sommerfeld coefficient is larger than the bare one, by the electrons' coupling to vibrations and spins.", "at_the_fermi_level_per_ev_and_atom": 0.6, "bare_sommerfeld_coefficient_mj_per_k2_and_mole_of_atoms": 1.4, "by_depth_below_the_fermi_level_per_ev_and_atom": {"0.5 eV": 0.71, "1 eV": 0.83, "1.5 eV": 0.9, "2 eV": 0.99, "2.5 eV": 1.04, "3 eV": 0.99, "3.5 eV": 0.73, "4 eV": 0.61, "4.5 eV": 0.63, "5 eV": 0.7, "5.5 eV": 0.51, "6 eV": 0.24, "6.5 eV": 0.12, "7 eV": 0.14, "7.5 eV": 0.06, "8 eV": 0.07}}, "thermodynamics": {"method": "Our harmonic sums over the modes of cells 1 and 2, in r²SCAN without spin, by our plane-wave PAW DFT code, at constant volume and with no part for electrons or spins.", "known_error": "They weren't checked against measurements. They leave out anharmonicity, expansion, the glass transition and the configurational entropy.", "heat_capacity_j_per_g_k": {"100 K": 0.118, "150 K": 0.146, "200 K": 0.16, "250 K": 0.167, "300 K": 0.171, "400 K": 0.175, "500 K": 0.177, "600 K": 0.179}, "vibrational_entropy_at_300_k_j_per_k_and_mole_of_atoms": 35.2, "zero_point_energy_mev_per_atom": 30.1}, "notes_on_the_results": {"caution": ["Some or all of this alloy's cells have partly unmixed, into domains about as wide as a cell. So the values can depend on the cell's size, and needn't be a uniform glass's."], "remarks": ["1 of the 6 melts showed Bragg peaks at first, and ended amorphous only when cooled again, faster."]}, "run_times": ["r²SCAN ground state and Kubo–Greenwood sums in our DFT code, 6 runs (100 atoms): 254 to 332 s each on 16 vCPUs (AMD EPYC).", "r²SCAN relaxation, perturbation theory and Allen–Feldman sums in our DFT code, 2 runs (100 atoms): 864 to 971 s each on 16 vCPUs (AMD EPYC)."]}